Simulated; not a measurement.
{"reaction": "Ca(NEt2)2 → CaH(NEt2) + EtN=CHMe", "what": "β-Hydride elimination from NEt2 in bis(diethylamido)calcium, in the gas", "ligands": {"NEt2": "diethylamido"}, "about": "Each species is calculated as one uncharged molecule in vacuum, in its lowest form found, whatever its form in a real solid, liquid or vapour. Molecules are chosen to fill series, and some have never been made.", "series": ["β-Hydride elimination from NEt2 in M(NEt2)2, in the gas", "β-Hydride elimination from X in CaX2, in the gas"], "method": {"program": "The DFT code, in Gaussian basis sets, with all electrons and scalar relativity (X2C).", "structures": "Shapes, conformers and spins were searched with the learned potential OrbMol-v2. The lowest few of each spin were then relaxed in PBE0-D3(BJ), which also gave the harmonic vibrations. That used x2c-TZVPPall on C and H, and the energies' basis on other atoms.", "energies": "Single points on those structures, each with a search for lower electronic states, in x2c-TZVPPall (quadruple zeta from K on) with added diffuse functions, and with no counterpoise correction. Open shells are unrestricted, and so is a singlet where that lowers it. Each species has the spin that is lowest in ωB97M-V, which is the main method. ωB97M(2) is a double hybrid.", "CCSD(T)": "On restricted Hartree–Fock orbitals, in x2c-TZVPPall, plus MP2's change on going to x2c-QZVPPall with added diffuse functions. Hf to Hg instead have cc-pwCVTZ-PP and cc-pwCVQZ-PP, with core potentials. The valence is correlated, with any shells just under it, and the rest is frozen. It isn't extrapolated to a complete basis.", "thermal_terms": "An ideal gas at 1 bar, of rigid rotors with PBE0-D3(BJ)'s unscaled harmonic vibrations. The entropy of modes under about 100 cm⁻¹ is damped by Grimme's formula. Only one conformer counts, so entropies and free energies of floppy molecules are rough. All the methods share these terms, and the spin–orbit shift.", "charges_and_bond_orders": "Intrinsic charges and spin populations come from the DFT code's own form of intrinsic atomic orbitals, and bond orders are Wiberg–Mayer indices in similar orbitals.", "spin_orbit_coupling": "Only degenerate radicals' first-order lowering is counted, from their PBE0 orbitals, or for a free atom from the DFT code's built-in PBE atom."}, "check_against_measurements": "This kind of step is unchecked, as the check had no such case. On 16 measured enthalpies of reductive elimination (of H2, CH4, SiH4 or a halogen, mostly from groups 13 and 14), ωB97M-V is off by a mean of 11 kJ/mol (3.7%), and passes the marks that were set beforehand.", "check_of_the_search": "Of 139 random reactions that were searched again, with 2.5 times the effort and other random starts, 0 of 263 species and 2 of 32 saddles came out over 4 kJ/mol lower. The largest fall in a barrier was 41 kJ/mol (13%). The reaction enthalpies moved by a mean of 0.1 kJ/mol (0.04%). That leaves out 1 whose repeat hadn't ended.", "products_less_reactants": {"enthalpy_at_298_K_kJ_per_mol": {"ωB97M-V": 152.7, "PBE0-D3(BJ)": 167.4, "r²SCAN-D4": 164.5, "ωB97M(2)": 157.4, "CCSD(T)": 161.6}, "agreement": "The 5 values agree on its sign. They span 15 kJ/mol, or 10% of ωB97M-V's.", "its_parts_kJ_per_mol": {"ωB97M-V electronic energy": 171.8, "spin–orbit shift": 0.0, "PBE0-D3(BJ) zero-point energy": -21.0, "heating to 298 K": 1.8}, "PBE0-D3(BJ)_entropy_at_298_K_J_per_mol_K": 194, "ωB97M-V_Gibbs_energy_at_1_bar_kJ_per_mol": {"298 K": 95, "500 K": 53, "700 K": 10}, "D3(BJ)_dispersion's_part_of_PBE0's_value_kJ_per_mol": 15.8}, "barrier": {"path": "One step, in the reactant's spin, in which a hydrogen moves from the ligand's β carbon to the centre, through a four-membered ring. No other mechanism was searched, and one may be faster.", "search": "It's the lowest found in 48 tries with the learned potential OrbMol-v2, refined in PBE0-D3(BJ). It was followed downhill to both sides in PBE0-D3(BJ) too.", "check_against_measurements": "This reaction counts as unchecked, as the check had too few cases like it. A check on 9 measured activation energies (of β-hydride elimination from alkyls of B, Al and Ga, and of the decay of SiH4, Si2H6 and GeH4) missed its marks, as only 5 gave a saddle in PBE0. With ωB97M-V added for such saddles, 9 of the same cases give one, and ωB97M-V is off by a mean of 10 kJ/mol (6.3%), and most on Si2H6, whose saddle lies under its products. Its changes between like molecules are 83% off, and too few are clear for a verdict.", "notes": ["In enthalpy the saddle lies below the separate products, so parting those takes more than this barrier."], "from_the_separate_reactants_to_the_saddle_without_tunnelling": {"enthalpy_at_298_K_kJ_per_mol": {"ωB97M-V": 86.4, "PBE0-D3(BJ)": 93.2, "r²SCAN-D4": 84.5, "ωB97M(2)": 90.0, "CCSD(T)": 87.5}, "agreement": "The 5 values agree on its sign. They span 9 kJ/mol, or 10% of ωB97M-V's.", "its_parts_kJ_per_mol": {"ωB97M-V electronic energy": 102.3, "spin–orbit shift": 0.0, "PBE0-D3(BJ) zero-point energy": -15.8, "heating to 298 K": 0.0}, "PBE0-D3(BJ)_entropy_at_298_K_J_per_mol_K": 5, "ωB97M-V_Gibbs_energy_at_1_bar_kJ_per_mol": {"298 K": 85, "500 K": 84, "700 K": 83}, "D3(BJ)_dispersion's_part_of_PBE0's_value_kJ_per_mol": -1.4}, "saddle_in_PBE0-D3(BJ)": {"imaginary_wavenumber_cm⁻¹": 243, "breaking": [{"bond": "C–H", "length_Å": 2.241, "order": 0.17}, {"bond": "Ca–N", "length_Å": 2.417, "order": 0.14}], "forming": [{"bond": "Ca–H", "length_Å": 2.11, "order": 0.31}], "moving_hydrogen's_intrinsic_charge_e": -0.66, "centre's_intrinsic_charge_e": 1.71, "atoms_Å": "Ca 0.000 0.000 0.000; C -1.566 2.830 -0.039; C -0.442 2.586 0.909; N -0.473 1.607 1.742; C 0.574 1.554 2.745; C 1.521 0.389 2.494; H -2.264 3.532 0.431; H -1.208 3.260 -0.971; H -2.137 1.921 -0.247; H 0.284 3.395 1.018; H 0.859 1.784 -0.730; H 1.145 2.490 2.776; H 0.101 1.426 3.722; H 2.083 0.530 1.563; H 0.984 -0.567 2.472; H 2.262 0.305 3.289; C 1.699 -2.359 -1.050; C 0.288 -2.911 -1.166; N -0.671 -1.966 -0.681; C -2.008 -2.469 -0.755; C -3.009 -1.428 -0.287; H 2.449 -3.060 -1.418; H 1.817 -1.437 -1.635; H 1.953 -2.150 -0.002; H 0.244 -3.868 -0.611; H 0.107 -3.184 -2.224; H -2.140 -3.383 -0.145; H -2.276 -2.773 -1.785; H -2.803 -1.122 0.745; H -4.034 -1.801 -0.316; H -2.970 -0.539 -0.928"}}, "rates": {"method": "Transition-state theory for this one path, with no tunnelling or recrossing. It's capped where the step or its reverse would outrun the collisions of hard spheres 5 Å across. It's the forward rate alone, in the high-pressure limit, so a small molecule at a reactor's pressure can be far slower, and a surface far faster. The rates aren't checked against measurements, and an error of 10 kJ/mol changes one 8-fold at 300 °C. The methods share their entropies, whose error can be tenfold too, and isn't in the spread.", "200 °C": {"log10_of_the_rate_per_s": {"ωB97M-V": 3.3, "PBE0-D3(BJ)": 1.7, "r²SCAN-D4": 2.0, "ωB97M(2)": 2.8, "CCSD(T)": 2.3}, "spread_across_methods_in_powers_of_ten": 1.6, "in_ωB97M-V": {"set_by": "the products' parting", "ΔH_kJ_per_mol": 152, "log10_of_the_prefactor_of_exp(−ΔH/RT)_per_s": 20.1}}, "300 °C": {"log10_of_the_rate_per_s": {"ωB97M-V": 5.5, "PBE0-D3(BJ)": 4.9, "r²SCAN-D4": 5.3, "ωB97M(2)": 5.1, "CCSD(T)": 5.4}, "spread_across_methods_in_powers_of_ten": 0.6, "in_ωB97M-V": {"set_by": "the saddle", "ΔH_kJ_per_mol": 87, "log10_of_the_prefactor_of_exp(−ΔH/RT)_per_s": 13.4}}, "400 °C": {"log10_of_the_rate_per_s": {"ωB97M-V": 6.7, "PBE0-D3(BJ)": 6.2, "r²SCAN-D4": 6.9, "ωB97M(2)": 6.4, "CCSD(T)": 6.6}, "spread_across_methods_in_powers_of_ten": 0.7, "in_ωB97M-V": {"set_by": "the saddle", "ΔH_kJ_per_mol": 87, "log10_of_the_prefactor_of_exp(−ΔH/RT)_per_s": 13.5}}}, "species": [{"species": "Ca(NEt2)2", "name": "bis(diethylamido)calcium", "formula": "C8H20CaN2", "spin": "singlet", "starts_relaxed": {"by the learned potential": 68, "by DFT, until clearly higher": 3}, "in_PBE0-D3(BJ)": {"bonds_to_the_centre": [{"ligand": "NEt2", "count": 2, "distances_Å": {"Ca–N": 2.188}, "bond_order": 0.36, "relaxed_force_constant_N_per_m": 160, "ligand's_intrinsic_charge_e": -0.91}], "angles_degrees": {"N–Ca–N": [150]}, "centre's_charge_e": {"intrinsic": 1.81, "Bader": 1.56}, "dipole_moment_D": 3.28, "highest_filled_level_eV": -4.79, "orbital_gap_eV": 3.83, "zero_point_energy_kJ_per_mol": 716.5, "entropy_at_298_K_J_per_mol_K": 531, "strongest_harmonic_infrared_bands_[cm⁻¹,km/mol]": [[1191, 186], [1223, 195], [2887, 400], [2898, 679], [3026, 162]], "atoms_Å": "Ca 0.000 0.000 0.000; C -0.971 2.097 1.767; C 0.463 2.567 1.567; N 1.200 1.686 0.710; C 2.544 2.147 0.533; C 3.336 1.225 -0.371; H -1.535 2.765 2.418; H -1.525 2.068 0.816; H -1.012 1.106 2.243; H 0.927 2.662 2.568; H 0.425 3.601 1.171; H 2.570 3.168 0.105; H 3.073 2.233 1.502; H 2.881 1.168 -1.364; H 3.375 0.213 0.044; H 4.364 1.569 -0.499; C -2.071 -2.024 0.294; C -1.370 -2.546 -0.952; N -0.270 -1.713 -1.336; C 0.381 -2.225 -2.504; C 1.552 -1.357 -2.917; H -2.909 -2.656 0.589; H -1.393 -1.999 1.161; H -2.494 -1.021 0.133; H -2.129 -2.632 -1.754; H -1.053 -3.587 -0.747; H -0.321 -2.303 -3.357; H 0.747 -3.258 -2.344; H 1.221 -0.335 -3.131; H 2.042 -1.739 -3.814; H 2.302 -1.311 -2.123"}}, {"species": "CaH(NEt2)", "name": "(diethylamido)hydridocalcium", "formula": "C4H11CaN", "spin": "singlet", "starts_relaxed": {"by the learned potential": 32, "by DFT, until clearly higher": 1}, "in_PBE0-D3(BJ)": {"bonds_to_the_centre": [{"ligand": "H", "count": 1, "distances_Å": {"Ca–H": 2.043}, "bond_order": 0.55, "relaxed_force_constant_N_per_m": 87, "ligand's_intrinsic_charge_e": -0.71}, {"ligand": "NEt2", "count": 1, "distances_Å": {"Ca–N": 2.16}, "bond_order": 0.37, "relaxed_force_constant_N_per_m": 172, "ligand's_intrinsic_charge_e": -0.92}], "angles_degrees": {"H–Ca–N": [144]}, "centre's_charge_e": {"intrinsic": 1.63, "Bader": 1.54}, "dipole_moment_D": 4.29, "highest_filled_level_eV": -5.2, "orbital_gap_eV": 3.97, "zero_point_energy_kJ_per_mol": 367.5, "entropy_at_298_K_J_per_mol_K": 394, "strongest_harmonic_infrared_bands_[cm⁻¹,km/mol]": [[204, 436], [1217, 151], [1258, 445], [2903, 170], [2912, 271]], "atoms_Å": "Ca 0.000 0.000 0.000; H -0.338 -1.871 -0.749; C -0.276 2.444 1.618; C 0.905 2.816 0.732; N 1.242 1.758 -0.173; C 2.353 2.112 -1.009; C 2.706 0.987 -1.961; H -0.051 1.567 2.244; H -1.182 2.249 1.024; H -0.540 3.244 2.310; H 1.751 3.084 1.392; H 0.647 3.752 0.201; H 3.245 2.362 -0.406; H 2.139 3.023 -1.598; H 1.862 0.746 -2.615; H 2.980 0.080 -1.413; H 3.551 1.250 -2.600"}}, {"species": "EtN=CHMe", "name": "N-ethylethanimine", "formula": "C4H9N", "smiles": "CC=NCC", "spin": "singlet"}], "run_times": ["search over shapes, conformers and spins, with the learned potential OrbMol-v2, 3 runs (14 to 31 atoms): 37 to 351 s each on 4 vCPUs (AMD EPYC, Intel Xeon).", "PBE0-D3(BJ) relaxations and vibrations, in the DFT code (31 atoms): 309 s on 16 vCPUs (AMD EPYC).", "single points in four functionals, with PBE0's charges and bond orders, in the DFT code, 2 runs (31 atoms): 150 to 158 s each on 16 vCPUs (AMD EPYC).", "PBE0-D3(BJ) relaxations and vibrations, in the DFT code (17 atoms): 119 s on 8 vCPUs (AMD EPYC).", "single points in four functionals, with PBE0's charges and bond orders, in the DFT code (17 atoms): 113 s on 8 vCPUs (AMD EPYC).", "PBE0-D3(BJ) relaxations and vibrations, in the DFT code (14 atoms): 23 s on 4 vCPUs (AMD EPYC).", "single points in four functionals, with PBE0's charges and bond orders, in the DFT code (14 atoms): 47 s on 4 vCPUs (AMD EPYC).", "CCSD(T) in a triple-zeta basis, and MP2 in a quadruple-zeta one, in the DFT code, 2 runs (31 atoms): 44 s each on one H200.", "CCSD(T) in a triple-zeta basis, and MP2 in a quadruple-zeta one, in the DFT code, 2 runs (14 to 17 atoms): 19 to 122 s each on 16 vCPUs (AMD EPYC).", "search for the saddle point, with the learned potential OrbMol-v2 (31 atoms): 1,087 s on 4 vCPUs (AMD EPYC).", "PBE0-D3(BJ) saddle search and vibrations, in the DFT code (31 atoms): 563 s on 16 vCPUs (Intel Xeon)."]}